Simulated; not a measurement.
{"formula": "Zr4TiRh5", "space_group": "P4/mmm", "property": "orbital make-up of the electronic states", "method": {"name": "r²SCAN, with Löwdin's projections of the states", "program": "our DFT code", "known_error": "In our tests on 61 crystals, our DFT code and VASP agreed within 0.05 eV on a centre and 1 point on a share nine times in ten, but another choice of orbitals often changes a share by 10 to 60% of itself, and typically moves a centre by 0.1 eV, or by 0.3 for an early metal's d and 0.7 for a metal's p."}, "notes": ["Our DFT code projects the states on free atoms' orbitals, made orthogonal by Löwdin's method, and our own script averages over energy, so counts and shares are approximate.", "A shell's centre is the mean energy of the middle 80% of its filled states, over all its element's atoms, and its marks are the means around their 10% and 90% points. Its count includes its share of the bonds, so a formally empty shell has one too.", "Energies are from the Fermi level, and states are counted down to −12 eV, or −17 for Zr 4d and Ti 3d. A shell may have gaps between its marks, so its centre is a mean and needn't be a level. Weight in a distant band can pull a mark far out, and the centre too.", "Densities of states are of both spins, and are converged to about 5%, except beside narrow peaks and in dips. Those at the Fermi level are averaged over about 0.1 eV, so beside a steep edge they take in its tail.", "The rest of the states lies in shells that aren't named, such as most elements' outer s, or in no orbital, as between the atoms. Most metals' empty p shells aren't projected on, so their neighbours' counts and shares take in part of that weight."], "structure": {"cell": {"a": 3.135, "c": 17.311}, "sites": [["Zr", "2g", 0, 0, 0.1934], ["Zr", "2g", 0, 0, 0.3981], ["Ti", "1a", 0, 0, 0], ["Rh", "1d", 0.5, 0.5, 0.5], ["Rh", "2h", 0.5, 0.5, 0.0853], ["Rh", "2h", 0.5, 0.5, 0.2983]], "relaxed_in": "r²SCAN", "starting_structure": "a calculated one from the Alexandria database"}, "values": {"filled_shells": {"Zr 4d": {"electrons_per_atom": 2.9, "centre_eV": -2.87, "lower_mark_eV": -4.8, "upper_mark_eV": -0.3}, "Ti 3d": {"electrons_per_atom": 2.7, "centre_eV": -2.8, "lower_mark_eV": -4.7, "upper_mark_eV": -0.3}, "Rh 4d": {"electrons_per_atom": 8.3, "centre_eV": -3.28, "lower_mark_eV": -4.6, "upper_mark_eV": -1.7}}, "states_at_the_fermi_level_per_eV_per_atom": 1.11, "mean_states_per_eV_per_atom_in_ranges_from_the_fermi_level": {"−1.5 to 0 eV": 0.53, "−0.3 to 0 eV": 0.85, "0 to 0.3 eV": 1.16, "0 to 1.5 eV": 1.25}, "shares_at_the_fermi_level_percent": {"Zr 4d": 46, "Rh 4d": 32, "Ti 3d": 11, "the rest": 11}, "states_at_the_fermi_level_per_eV_per_atom_of_its_element": {"Zr 4d": 1.29, "Ti 3d": 1.24, "Rh 4d": 0.71}}, "ground_state": {"method": "r²SCAN", "program": "our DFT code", "energy_above_hull_meV_per_atom": 98, "magnetic_order": "none"}, "notes_on_the_results": {"notes": ["Within 1.5 eV of the Fermi level the density of states, per eV and atom and averaged over about 0.1 eV, is highest (1.39) at +1.00 eV. Within 1.5 eV of the Fermi level it is lowest (0.38) at −1.20 eV."]}, "run_times": {"this_property": ["Our DFT code, r²SCAN single point with density of states (10 atoms, 363 k-points, 1,764-point k-mesh for the density of states): 17 s on 16 vCPUs (Intel Xeon)."]}}